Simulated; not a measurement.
{"formula": "Cs2ReBr4Cl2", "space_group": "C2/m", "property": "magnetic ground state among collinear orders", "method": {"name": "r²SCAN+rVV10", "program": "dft", "known_error": "On insulators without a U in our tests, it told rightly whether a magnet has a net moment or is an antiferromagnet in 124 of 135, missed measured ordered moments by 0.4 μB on average, and gave an order to 9 of 22 that really have none. Its competing phases and elements may have used any of our builds. Put on one zero, their energies agreed within 0.13 meV per atom in nine of ten, but about one magnetic run in fifty ended in another state."}, "notes": ["The moments are spins alone, and a site's is that within a sphere whose radius is about 0.4 of its atom's shortest bond. That holds only a third to three quarters of a 4d or 5d ion's spin.", "The values with spin–orbit coupling rest on a further run, with no atom moved and the spins started along c. All the others leave it out.", "Without a U, the gap in r²SCAN+rVV10 of a compound with moments on an open d shell can be several times too narrow.", "With spin–orbit coupling a gap in r²SCAN+rVV10 is usually too narrow, so it needn't be nearer the real one than the gap without.", "The magnetic orders were compared without spin–orbit coupling, which is strong on Re, and can change which is lowest."], "caution": "Some of these results are doubtful; see the notes after them.", "values": {"magnetic_order": "antiferromagnetic", "kind_of_order_is_decided_in_this_method": true, "net_moment_μB_per_formula_unit": 0.0, "site_moments_μB": {"Re": [1.81, -1.81], "Br": [0.04, -0.04], "Cl": [0.06, -0.06]}, "with_spin_orbit": {"sizes_of_spin_moments_μB": {"Re": 1.77}}, "without_it_on_the_same_k_points": {"sizes_of_spin_moments_μB": {"Re": 1.81}}, "list_of_orders": [{"order": "the ground state's order (spins opposed in all of the Re–Re pairs at 6.14 Å and 2/3 at 7.35 Å)", "energy_meV_per_magnetic_atom": -14.7}, {"order": "spins opposed in none of the Re–Re pairs at 6.14 Å and 2/3 at 7.35 Å", "energy_meV_per_magnetic_atom": -7.9}, {"order": "spins opposed in all of the Re–Re pairs at 6.14 Å and none at 7.35 Å", "energy_meV_per_magnetic_atom": -7.0}, {"order": "parallel spins", "energy_meV_per_magnetic_atom": 0}]}, "structure": {"cell": {"a": 12.711, "b": 7.358, "c": 6.142, "beta": 90.34}, "sites": [["Cs", "4i", 0.3311, 0, 0.7431], ["Re", "2a", 0, 0, 0], ["Br", "8j", 0.0815, 0.2437, 0.7669], ["Cl", "4i", 0.1538, 0, 0.2195]], "relaxed_in": "r²SCAN+rVV10", "starting_structure": "a calculated one, made by putting other elements into a structure from the Materials Project or the Crystallography Open Database and relaxing it with the learned potential PET-OMat"}, "ground_state": {"method": "r²SCAN+rVV10", "program": "dft", "energy_above_hull_meV_per_atom": 35}, "notes_on_the_results": {"notes": ["By their coarse meshes of k-points, the list's energies can be several meV off.", "Spins are opposed in all of the Re–Re pairs at 6.14 Å and in 2/3 at 7.35 Å. The spins form alternating (1 1 −1) layers, 4.4 Å apart. With its spins parallel, the net moment is 3.00 μB per formula unit, which counts the spin outside the spheres too.", "This is the lowest state found from 11 collinear starts. The list's distances and energies, per Re, are from rougher runs with fewer k-points, on the structure relaxed from parallel spins. With the full k-points, and relaxed only where that promised a gain, this state lies 14.7 meV per Re below parallel spins. Relaxing this order promised next to no gain, so its structure is the one to which the parallel start relaxed. The list leaves out the state without moments, which lies at +1345."]}}